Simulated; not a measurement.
{"formula": "Ti2FeB2", "space_group": "P4/mbm", "property": "magnetic ground state among collinear orders", "method": {"name": "r²SCAN", "program": "dft", "known_error": "On metals of V to Ni other than oxides and halides in our tests, it told rightly whether a magnet has a net moment or is an antiferromagnet in 82 of 96, made strong magnets' net moments 14% too large on average, and gave moments to 13 of 22 that have no magnetic order. Its competing phases and elements may have used any of our builds. Put on one zero, their energies agreed within 0.13 meV per atom in nine of ten, but about one magnetic run in fifty ended in another state."}, "notes": ["The moments are spins alone, and a site's is that within a sphere whose radius is about 0.4 of its atom's shortest bond.", "r²SCAN puts the magnetic metals Cr, Fe and Co too low in energy beside many of their compounds, so one that has been made can seem unstable, most of all where that element is among its competing phases.", "Plain r²SCAN's moments in the antiferromagnetic metals that we tested were about right where the measured ones are large, but 1 to 2 μB too high where those are about 2 μB or less. Plain r²SCAN also gives moments, small or large, to many metals that have no magnetic order."], "caution": "Some of these results are doubtful; see the notes after them.", "structure": {"cell": {"a": 5.678, "c": 3.18}, "sites": [["Ti", "4g", 0.18, 0.68, 0], ["Fe", "2b", 0, 0, 0.5], ["B", "4h", 0.3886, 0.8886, 0.5]], "relaxed_in": "r²SCAN", "starting_structure": "a calculated one from the Alexandria database"}, "values": {"magnetic_order": "antiferromagnetic", "kind_of_order_is_decided_in_this_method": true, "net_moment_μB_per_formula_unit": 0.0, "site_moments_μB": {"Ti": [0.1, -0.1, 0.0], "Fe": [0.85, -0.85]}, "list_of_orders": [{"order": "the ground state's order (spins opposed in none of the Fe–Fe pairs at 3.18 Å, half at 4.01 Å and all at 5.68 Å)", "energy_meV_per_magnetic_atom": -5.8}, {"order": "spins opposed in none of the Fe–Fe pairs at 3.18 Å, all at 4.01 Å and none at 5.68 Å", "energy_meV_per_magnetic_atom": -5.1}, {"order": "spins opposed in none of the Fe–Fe pairs at 3.18 Å, half at 4.01 Å and half at 5.68 Å", "energy_meV_per_magnetic_atom": -2.7}, {"order": "parallel spins", "energy_meV_per_magnetic_atom": 0}, {"order": "spins opposed in all of the Fe–Fe pairs at 3.18 Å, all at 4.01 Å and none at 5.68 Å (0.3 μB on Fe)", "energy_meV_per_magnetic_atom": 29}]}, "ground_state": {"method": "r²SCAN", "program": "dft", "energy_above_hull_meV_per_atom": 16}, "notes_on_the_results": {"notes": ["By their coarse meshes of k-points, the list's energies can be several meV off.", "Spins are parallel out to 3.18 Å, and opposed in half of the Fe–Fe pairs at 4.01 Å and in half at 5.12 Å. The spins form alternating (110) layers, 4.0 Å apart.", "This is the lowest state found from 17 collinear starts. The list's distances and energies, per Fe, are from rougher runs with fewer k-points, on the structure relaxed from parallel spins. With the full k-points, and relaxed only where that promised a gain, this state lies 6.8 meV per Fe below parallel spins. Relaxing this order promised next to no gain, so its structure is the one to which the parallel start relaxed. The list leaves out further states, from +31 up."]}}